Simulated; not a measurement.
{"subject": "A step of wet etching: the Si–O bond of Si(OH)₂–O in the ring Si(OH)₂O(SiH₂O)₂, attacked in water by HF₂⁻ with NH₄⁺, with 3 further water molecules", "context": "The cluster is a free molecule that stands for one site of strained SiO₂, with no lattice to hold it. The etchant is met in buffered HF. Clusters and etchants are crossed systematically, so this needn't be a workable etch, and one step's rate isn't a film's etch rate.", "cluster_smiles": "O[Si:1]1(O)O[SiH2]O[SiH2][O:2]1", "etchant_smiles": "[F-:3].F.[NH4+]", "numbered_atoms": "1 is the centre, 2 leaves it, and 3 or an atom like it attacks. Protons on N, O, S and halogens are free to move, so the names are of the starting forms.", "total_charge": 0, "method": {"search": "A learned potential (OrbMol-v2), with a correction for the solvent that we fitted to DFT, searched at random for the complexes, intermediates and saddles, with protons passing directly or by way of the other molecules. It kept only paths on which the named etchant breaks the named bond, though a water may bind the centre too, and which leave the cluster's other bonds whole. So an attack by another of the molecules, on another bond or on a capping group may be faster. Most of that search ran on a quicker network that we taught to copy the potential, which then refined the lowest. All structures are closed shells, so no path by way of radicals, or of the solid's own electrons and holes, was searched.", "structures_and_vibrations": "B3LYP-D4 in PySCF, in a C-PCM continuum of water with SMD's radii (but at least 2 Å for metals), then converged the lowest candidates, followed each saddle downhill to both its ends by relaxations in short steps, and gave the vibrations, by differences of its forces. Its basis is def2-SVP on H to F, and def2-TZVP on heavier atoms without the main groups' f functions, with diffuse functions on N, chalcogens and halogens. Every structure, vibration and energy here is from DFT or beyond. ", "energies": "Final energies are single points by PySCF, in the def2-TZVPD basis with density fitting, in SMD's continuum of water at 25 °C, with SMD18's radii for Br and I and at least 2 Å for each metal. Elements past Kr have def2's scalar-relativistic core potentials, and there is no other relativity, no spin–orbit coupling and no counterpoise correction. The second continuum is C-PCM, with 1.2 times the van der Waals radii (1.32 Å for H, and at least 2.4 Å for metals) and no surface tensions. The values in a vacuum are on the same structures. There most ions with two or more negative charges don't bind their last electrons, which only the basis holds in. CCSD(T) is a composite estimate of its basis limit in a vacuum, with ωB97M-V's solvation energy added: Hartree–Fock in quadruple zeta, MP2's correlation extrapolated from triple and quadruple zeta (both by PySCF), and Psi4's DLPNO-CCSD(T) less its local MP2 in triple zeta, with its normal cut-offs, but for a tight one on pairs and looser ones on triples. The bases are jun-cc-pV(n+d)Z for H, B to F and Al to Cl, cc-pwCVnZ for the d block, and aug-cc-pwCVnZ less its highest diffuse shell for the heavier p block, with core potentials from Cu on. The d block's outer cores and the heavier p block's d shells are correlated, and other cores are frozen. On 14 small reactions of ours, the local approximation was 0.014 eV (0.6% of their mean size) from canonical CCSD(T) on average, and at most 0.04 eV (3%), and bound every complex a little too weakly.", "charges_and_bond_orders": "Charges, Wiberg's bond orders (both in intrinsic atomic orbitals) and frontier levels are ωB97M-V's in SMD. Atoms are numbered by their lines in that point's own structure, and angles are in degrees.", "free_energies": "A free energy adds to each method's energy the zero-point and thermal terms of a rigid rotor and harmonic oscillator, with Grimme's free-rotor entropy for soft modes, at 1 mol/L. Each state is the lowest arrangement that was found for it, with no symmetry number or entropy of conformers, so values are for one bond. Changes of conformer and of hydrogen bonds, the moves of protons away from an intermediate's centre or within the reactants' and products' complexes, and a metal's uptake of water are all taken to be fast.", "barriers_and_rates": "The barrier is the largest rise in free energy along the path, from the separate reactants, their complex, or any intermediate that is reached before that rise's top. B3LYP-D4, with estimated thermal terms, judges which minima off the path are so reached. But where such a minimum seemed deep enough to raise the barrier, and its way in lay within about 30 kJ/mol of that top, ωB97M-V at 25 °C settles it for all methods. Every method's barrier is along the path that is lowest by ωB97M-V, which needn't be its own lowest. Rates are Eyring's, with no tunnelling or recrossing. The continuum is that of pure water at 25 °C at every temperature, which is a rough stand-in for a hot or concentrated bath, and its own entropy is counted in the energy. Bringing molecules together costs a gas's entropy here, so a barrier from the separate reactants probably grows too fast with temperature, by roughly 15 kJ/mol in 100 K, and these rates give no reliable activation energy."}, "known_errors": "These calculations missed their check against measurements, in every method. On 31 measured rates of molecules in water, ωB97M-V's barriers are 13 kJ/mol (17%) off on average, which is over a hundredfold in rate. It orders 49 of 53 clearly different pairs of molecules' rates rightly, but its differences are about as far off as the measured ones are large. Against 19 etch rates of Si, Ge and their compounds, each taken as one site's barrier, it's 27 kJ/mol (30%) off, and orders only 16 of 21 clear pairs rightly, so it doesn't predict selectivities. Its 22 activation energies are 30 kJ/mol (51%) too low on average. No molecule tested an oxidation, fluoride's attack on Si, or any bond of Si or Ge but Si–O, and nothing tested HfO₂, ZrO₂, a low-k film or any III–V compound but AlN. For Si–O bonds, ωB97M-V's barriers are 13 kJ/mol (19%) too high on average for four methylsiloxanes with H₃O⁺ and OH⁻, but 30 (30%) too low against six etch rates of silica. In our own tests, three new searches in place of the one, with an earlier and less thorough way of following them up, moved 102 barriers by 4 kJ/mol (6%) on average, 13 of them by over 10, and by at most 26. Converging and vibrating the structures again in a triple-zeta basis on every atom moved 21 smaller cases' barriers by 1.2 kJ/mol (1.4%) on average, and by at most 4. The forces leave out the grid's response. Adding it, on a finer grid, moved 34 structures' free energies by 0.3 kJ/mol on average (0.4% of a typical barrier), and by at most 3.", "separate_reactants": {"about": "The zero of every level is the cluster alone at 1 mol/L, and the etchant together with its waters at 1 mol/L, each in the continuum. That leaves out the coming together of HF₂⁻ and NH₄⁺ from a dilute bath, whose free energy is +11 kJ/mol by ωB97M-V at 1 mol/L, from three waters round each.", "cluster": {"centre": "Si2", "centre's_charge": 1.96, "centre's_neighbours": [{"atoms": "Si2–O8", "group": "O(Si), which leaves", "length_ang": 1.639, "bond_order": 0.71, "charge": -1.02, "hydrogen_bonds_accepted": 0}, {"atoms": "Si2–O1", "group": "OH", "length_ang": 1.625, "bond_order": 0.77, "charge": -0.91, "hydrogen_bonds_accepted": 0, "angle_from_the_leaving_atom": 112}, {"atoms": "Si2–O3", "group": "OH", "length_ang": 1.625, "bond_order": 0.77, "charge": -0.91, "hydrogen_bonds_accepted": 0, "angle_from_the_leaving_atom": 112}, {"atoms": "Si2–O4", "group": "O(Si)", "length_ang": 1.639, "bond_order": 0.71, "charge": -1.02, "hydrogen_bonds_accepted": 0, "angle_from_the_leaving_atom": 106}], "highest_filled_eV": -10.869, "lowest_empty_eV": 0.649}, "etchant_with_its_waters": {"molecules": "HF₂⁻ + NH₄⁺ + 3 H₂O", "highest_filled_eV": -11.541}}, "mechanism": "associative: the centre takes a new group, and the bond breaks afterwards", "lowest_path_found": [{"point": "the reactants' complex", "molecules": "Si₃H₆O₅ + HF₂⁻ + NH₄⁺ + 3 H₂O", "free_energy_at_25_C_kJ_per_mol": {"ωB97M-V": 9.8, "PBE0-D3(BJ)": 6.3, "r²SCAN-D4": 2.7, "LC-ωPBE-D3(BJ)": 10.9, "ωB97M-V in C-PCM": 10.6}, "energy_without_thermal_terms_by_ωB97M-V_kJ_per_mol": -51.0, "centre": "Si2", "centre's_charge": 1.93, "centre's_neighbours": [{"atoms": "Si2–O8", "group": "O(Si), which leaves", "length_ang": 1.641, "bond_order": 0.69, "charge": -1.02, "hydrogen_bonds_accepted": 0}, {"atoms": "Si2–O1", "group": "OH", "length_ang": 1.624, "bond_order": 0.77, "charge": -0.93, "hydrogen_bonds_accepted": 1, "angle_from_the_leaving_atom": 107}, {"atoms": "Si2–O3", "group": "OH", "length_ang": 1.622, "bond_order": 0.79, "charge": -0.93, "hydrogen_bonds_accepted": 0, "angle_from_the_leaving_atom": 112}, {"atoms": "Si2–O4", "group": "O(Si)", "length_ang": 1.639, "bond_order": 0.71, "charge": -1.02, "hydrogen_bonds_accepted": 0, "angle_from_the_leaving_atom": 106}]}, {"point": "saddle 1", "what": "Between the two ends of its descents, Si2–F10 forms and H15 moves from O13 to F9.", "unstable_mode_per_cm": "157i", "that_mode_mostly_changes": ["Si2–F10"], "free_energy_at_25_C_kJ_per_mol": {"ωB97M-V": 39.4, "PBE0-D3(BJ)": 42.1, "r²SCAN-D4": 31.6, "LC-ωPBE-D3(BJ)": 41.9, "ωB97M-V in C-PCM": 45.4}, "energy_without_thermal_terms_by_ωB97M-V_kJ_per_mol": -30.5, "centre": "Si2", "centre's_charge": 1.9, "centre's_neighbours": [{"atoms": "Si2–O8", "group": "O(Si), which leaves", "length_ang": 1.647, "bond_order": 0.69, "charge": -1.02, "hydrogen_bonds_accepted": 0}, {"atoms": "Si2–O1", "group": "OH", "length_ang": 1.645, "bond_order": 0.76, "charge": -0.91, "hydrogen_bonds_accepted": 0, "angle_from_the_leaving_atom": 117}, {"atoms": "Si2–O3", "group": "OH", "length_ang": 1.656, "bond_order": 0.71, "charge": -0.88, "hydrogen_bonds_accepted": 1, "angle_from_the_leaving_atom": 115}, {"atoms": "Si2–O4", "group": "O(Si)", "length_ang": 1.675, "bond_order": 0.64, "charge": -1.03, "hydrogen_bonds_accepted": 0, "angle_from_the_leaving_atom": 102}, {"atoms": "Si2–F10", "group": "F", "length_ang": 2.221, "bond_order": 0.21, "charge": -0.66, "hydrogen_bonds_accepted": 2, "angle_from_the_leaving_atom": 83}], "other_changing_bonds": [{"atoms": "F9–H15", "length_ang": 1.092, "bond_order": 0.46}, {"atoms": "O13–H15", "length_ang": 1.271, "bond_order": 0.37}]}, {"point": "intermediate 1", "what": "an adduct", "molecules": "Si₃H₆O₅F⁻ + HF + NH₄⁺ + 3 H₂O", "free_energy_at_25_C_kJ_per_mol": {"ωB97M-V": 26.0, "PBE0-D3(BJ)": 26.7, "r²SCAN-D4": 18.7, "LC-ωPBE-D3(BJ)": 27.2, "ωB97M-V in C-PCM": 27.6}, "energy_without_thermal_terms_by_ωB97M-V_kJ_per_mol": -40.6, "centre": "Si2", "centre's_charge": 1.89, "centre's_neighbours": [{"atoms": "Si2–O8", "group": "O(Si), which leaves", "length_ang": 1.669, "bond_order": 0.67, "charge": -1.02, "hydrogen_bonds_accepted": 0}, {"atoms": "Si2–O1", "group": "OH", "length_ang": 1.685, "bond_order": 0.67, "charge": -0.87, "hydrogen_bonds_accepted": 1, "angle_from_the_leaving_atom": 119}, {"atoms": "Si2–O3", "group": "OH", "length_ang": 1.69, "bond_order": 0.67, "charge": -0.87, "hydrogen_bonds_accepted": 1, "angle_from_the_leaving_atom": 119}, {"atoms": "Si2–O4", "group": "O(Si)", "length_ang": 1.73, "bond_order": 0.56, "charge": -1.04, "hydrogen_bonds_accepted": 0, "angle_from_the_leaving_atom": 96}, {"atoms": "Si2–F10", "group": "F", "length_ang": 1.777, "bond_order": 0.44, "charge": -0.63, "hydrogen_bonds_accepted": 1, "angle_from_the_leaving_atom": 88}]}, {"point": "saddle 2", "what": "Between the two ends of its descents, Si2–O8 breaks, H24 moves from O12 to O8 and H27 moves from F9 to O12.", "unstable_mode_per_cm": "230i", "that_mode_mostly_changes": ["O8–H24", "Si2–O8", "O12–H24"], "free_energy_at_25_C_kJ_per_mol": {"ωB97M-V": 54.8, "PBE0-D3(BJ)": 52.6, "r²SCAN-D4": 41.2, "LC-ωPBE-D3(BJ)": 59.7, "ωB97M-V in C-PCM": 59.8}, "energy_without_thermal_terms_by_ωB97M-V_kJ_per_mol": -17.4, "centre": "Si2", "centre's_charge": 1.94, "centre's_neighbours": [{"atoms": "Si2–O8", "group": "O(Si), which leaves", "length_ang": 2.24, "bond_order": 0.24, "charge": -1.0, "hydrogen_bonds_accepted": 1}, {"atoms": "Si2–O1", "group": "OH", "length_ang": 1.636, "bond_order": 0.76, "charge": -0.91, "hydrogen_bonds_accepted": 1, "angle_from_the_leaving_atom": 85}, {"atoms": "Si2–O3", "group": "OH", "length_ang": 1.658, "bond_order": 0.72, "charge": -0.88, "hydrogen_bonds_accepted": 1, "angle_from_the_leaving_atom": 80}, {"atoms": "Si2–O4", "group": "O(Si)", "length_ang": 1.634, "bond_order": 0.71, "charge": -1.01, "hydrogen_bonds_accepted": 0, "angle_from_the_leaving_atom": 88}, {"atoms": "Si2–F10", "group": "F", "length_ang": 1.652, "bond_order": 0.55, "charge": -0.63, "hydrogen_bonds_accepted": 0, "angle_from_the_leaving_atom": 173}], "other_changing_bonds": [{"atoms": "O8–H24", "length_ang": 1.353, "bond_order": 0.3}, {"atoms": "F9–H27", "length_ang": 1.409, "bond_order": 0.22}, {"atoms": "O12–H24", "length_ang": 1.104, "bond_order": 0.54}, {"atoms": "O12–H27", "length_ang": 1.043, "bond_order": 0.62}]}, {"point": "the products' complex", "molecules": "Si₃H₇O₅F + F⁻ + NH₄⁺ + 3 H₂O", "free_energy_at_25_C_kJ_per_mol": {"ωB97M-V": 0.9, "PBE0-D3(BJ)": -7.7, "r²SCAN-D4": -11.1, "LC-ωPBE-D3(BJ)": 2.5, "ωB97M-V in C-PCM": -0.7}, "energy_without_thermal_terms_by_ωB97M-V_kJ_per_mol": -66.4, "centre": "Si2", "centre's_charge": 2.0, "centre's_neighbours": [{"atoms": "Si2–O8", "group": "OH(Si), which leaves", "length_ang": 4.079, "bond_order": 0, "charge": -0.91, "hydrogen_bonds_accepted": 1}, {"atoms": "Si2–O1", "group": "OH", "length_ang": 1.615, "bond_order": 0.8, "charge": -0.94, "hydrogen_bonds_accepted": 0}, {"atoms": "Si2–O3", "group": "OH", "length_ang": 1.617, "bond_order": 0.78, "charge": -0.93, "hydrogen_bonds_accepted": 1}, {"atoms": "Si2–O4", "group": "O(Si)", "length_ang": 1.614, "bond_order": 0.72, "charge": -1.02, "hydrogen_bonds_accepted": 0}, {"atoms": "Si2–F9", "group": "F", "length_ang": 1.611, "bond_order": 0.62, "charge": -0.59, "hydrogen_bonds_accepted": 0}]}], "barrier": {"at_25_C_kJ_per_mol": {"ωB97M-V": 54.8, "PBE0-D3(BJ)": 52.6, "r²SCAN-D4": 41.2, "LC-ωPBE-D3(BJ)": 59.7, "ωB97M-V in C-PCM": 59.8}, "range_over_the_methods_kJ_per_mol": 18.6, "that_range_as_percent_of_ωB97M-V's_barrier": 34, "by_ωB97M-V_it_runs": "from the separate reactants to saddle 2", "its_parts_by_ωB97M-V_kJ_per_mol": {"energy_in_a_vacuum": -21.9, "the_continuum": 4.5, "zero_point_energy": 12.9, "thermal_enthalpy": -4.8, "minus_T_times_entropy": 64.1}, "the_same_rise_by_the_structures'_B3LYP-D4_kJ_per_mol": 49.6}, "rates": [{"celsius": 25, "barrier_by_ωB97M-V_kJ_per_mol": 54.8, "log10_of_the_rate_per_second_with_1_mol_per_L_of_etchant_with_its_parts_together": {"ωB97M-V": 3.2, "PBE0-D3(BJ)": 3.6, "r²SCAN-D4": 5.6, "LC-ωPBE-D3(BJ)": 2.3, "ωB97M-V in C-PCM": 2.3}}, {"celsius": 80, "barrier_by_ωB97M-V_kJ_per_mol": 66.6, "log10_of_the_rate_per_second_with_1_mol_per_L_of_etchant_with_its_parts_together": {"ωB97M-V": 3.0, "PBE0-D3(BJ)": 3.3, "r²SCAN-D4": 5.0, "LC-ωPBE-D3(BJ)": 2.3, "ωB97M-V in C-PCM": 2.3}}], "net_reaction": {"about": "That bond's reaction with the neutral reagent, between separate molecules in the continuum with no explicit water, each at 1 mol/L but for water, which is pure. Against eight measured equilibria, ωB97M-V's net reactions are 28 kJ/mol (109%) too favourable for the four in which HF replaces a borate's OH, and 6 (47%) off on average for the rest. Against the NBS tables (Wagman et al., J. Phys. Chem. Ref. Data 11, Suppl. 2, 1982), ωB97M-V in SMD hydrates a lone HF 14 kJ/mol (43%) too weakly, and a water 4 kJ/mol (16%) too strongly, which by itself makes the side with HF too high.", "smiles": "F + O[Si]1(O)O[SiH2]O[SiH2]O1 >> O[SiH2]O[SiH2]O[Si](O)(O)F", "free_energy_at_25_C_kJ_per_mol": {"ωB97M-V": -20.4, "PBE0-D3(BJ)": -22.1, "r²SCAN-D4": -27.4, "LC-ωPBE-D3(BJ)": -17.2, "CCSD(T)": -19.2, "ωB97M-V in C-PCM": -19.3}, "energy_without_thermal_terms_by_ωB97M-V_kJ_per_mol": -56.4}, "other_saddles_or_held_points": {"about": "These are the structures' own B3LYP-D4 energies, with no thermal terms, above the reactants' complex. None is on the paths above.", "list": [{"between": ["the products' complex", "an adduct"], "is_a_saddle": true, "energy_kJ_per_mol": 42.9, "changing_bonds_ang": ["Si–O 2.24"]}]}, "starts_in_the_search": 10041, "series": ["Si(OH)₂ in a ring of O and SiH₂, in which what changes is the ring's size", "Si(OH)₂–O in the ring Si(OH)₂O(SiH₂O)₂ with each etchant"], "structures_ang": {"the separate cluster": ["O 1.630 1.634 1.408", "Si 0.317 0.715 1.139", "O -0.512 0.855 2.529", "O 0.708 -0.841 0.806", "Si 0.437 -1.855 -0.472", "O -0.431 -0.987 -1.577", "Si -1.015 0.557 -1.584", "O -0.547 1.238 -0.152", "H 2.289 1.741 0.706", "H -1.347 0.377 2.639", "H -0.353 -3.014 -0.019", "H 1.727 -2.257 -1.061", "H -0.416 1.307 -2.703", "H -2.487 0.531 -1.656"], "the reactants' complex": ["O -0.585 -1.955 -0.280", "Si 0.869 -1.295 0.020", "O 1.637 -0.827 -1.330", "O 1.845 -2.346 0.812", "Si 2.587 -2.318 2.288", "O 2.156 -0.899 3.012", "Si 1.151 0.336 2.561", "O 0.620 -0.042 1.050", "F 0.459 1.197 -2.530", "F -1.740 0.625 -2.805", "N -2.467 0.334 -0.085", "O -1.226 2.474 1.244", "O 0.796 2.989 -0.527", "O -1.541 -2.098 -2.741", "H -0.891 -2.090 -1.224", "H 1.234 -0.082 -1.845", "H 4.049 -2.352 2.105", "H 2.107 -3.454 3.096", "H 0.013 0.399 3.497", "H 1.912 1.598 2.529", "H -0.678 0.918 -2.684", "H -2.038 1.124 0.458", "H -3.460 0.245 0.149", "H -1.974 -0.550 0.122", "H -2.358 0.520 -1.100", "H -1.774 3.272 1.286", "H -0.487 2.699 0.623", "H 1.648 2.773 -0.117", "H 0.699 2.342 -1.263", "H -0.917 -2.403 -3.418", "H -1.645 -1.134 -2.902"], "saddle 1": ["O 2.023 0.561 -2.252", "Si 0.606 0.016 -1.619", "O -0.826 0.745 -2.019", "O 0.426 -1.357 -2.562", "Si 0.559 -2.965 -2.323", "O 0.653 -3.212 -0.690", "Si 0.501 -2.126 0.551", "O 0.656 -0.628 -0.105", "F -0.172 -0.221 2.926", "F 0.850 1.921 -0.503", "N 1.928 1.231 1.841", "O -2.870 -0.441 -0.481", "O -2.047 0.706 1.829", "O -1.085 3.005 0.892", "H -1.045 0.179 2.407", "H -0.904 1.646 -1.669", "H -0.637 -3.651 -2.855", "H 1.788 -3.493 -2.952", "H 1.589 -2.356 1.519", "H -0.831 -2.307 1.151", "H 2.292 1.407 -1.862", "H 1.185 0.694 2.335", "H 1.554 1.530 0.902", "H -1.747 1.597 1.482", "H 2.748 0.632 1.710", "H -2.216 -0.085 -1.122", "H -2.803 -1.405 -0.561", "H -2.332 0.195 1.023", "H -0.355 2.656 0.315", "H 2.197 2.048 2.398", "H -1.686 3.476 0.296"], "intermediate 1": ["O 1.345 0.046 0.034", "Si 0.172 1.183 0.447", "O -1.216 1.414 -0.488", "O -0.653 -0.022 1.374", "Si -1.070 -0.316 2.905", "O -0.542 0.954 3.835", "Si 0.248 2.314 3.334", "O 0.465 2.223 1.720", "F -1.948 -2.713 -0.420", "F 1.002 2.339 -0.618", "N 0.727 -2.626 0.344", "O -1.904 -0.819 -1.837", "O 1.376 1.577 -3.200", "O 0.355 -0.966 -3.262", "H 2.020 0.347 -0.590", "H -1.112 2.089 -1.175", "H -0.425 -1.554 3.403", "H -2.539 -0.421 3.055", "H -0.573 3.499 3.660", "H 1.560 2.384 4.013", "H 1.289 1.915 -2.282", "H 0.877 -2.912 1.317", "H 1.294 -3.222 -0.268", "H -0.279 -2.734 0.101", "H 1.004 -1.618 0.224", "H -1.744 0.003 -1.299", "H -1.941 -1.843 -1.058", "H 2.324 1.626 -3.398", "H 0.752 -0.058 -3.265", "H 0.225 -1.190 -4.196", "H -1.088 -0.898 -2.411"], "saddle 2": ["O 0.355 1.408 0.485", "Si 1.663 0.657 -0.149", "O 2.156 -0.850 0.336", "O 2.192 1.178 -1.605", "Si 1.789 1.496 -3.159", "O 0.647 0.418 -3.637", "Si -0.153 -0.775 -2.804", "O 0.153 -0.599 -1.225", "F -2.881 -0.367 1.327", "F 2.766 1.440 0.800", "N -0.883 0.535 2.908", "O -1.143 -1.851 0.445", "O 0.645 -1.893 2.460", "O -2.192 1.470 -0.416", "H -0.529 1.350 0.037", "H 1.744 -1.544 -0.204", "H 1.240 2.864 -3.263", "H 2.998 1.340 -3.992", "H -1.597 -0.638 -3.115", "H 0.334 -2.077 -3.330", "H -2.553 2.328 -0.147", "H -1.069 1.089 3.748", "H -0.340 -0.313 3.138", "H -0.580 -1.283 -0.316", "H -0.335 1.076 2.213", "H -0.521 -1.991 1.213", "H -1.917 -1.250 0.803", "H 0.966 -2.708 2.876", "H 1.380 -1.564 1.899", "H -1.774 0.238 2.438", "H -2.560 0.816 0.236"], "the products' complex": ["O -1.685 1.871 1.437", "Si -2.065 0.303 1.359", "O -2.052 -0.253 -0.159", "O -1.186 -0.614 2.355", "Si -0.117 -1.750 2.846", "O 1.400 -1.317 2.428", "Si 2.432 -0.226 1.759", "O 1.879 0.323 0.319", "F -3.575 0.237 1.916", "F 1.541 -1.316 -1.515", "N -1.042 1.532 -2.180", "O 0.815 0.006 -3.628", "O 0.460 2.583 0.016", "O -0.747 -2.343 -0.940", "H 1.749 -0.339 -0.452", "H -1.565 -1.106 -0.411", "H -0.436 -3.035 2.192", "H -0.202 -1.844 4.316", "H 3.725 -0.927 1.607", "H 2.545 0.955 2.640", "H -0.877 2.198 0.950", "H -0.476 2.136 -1.554", "H -1.570 0.876 -1.573", "H -0.401 0.985 -2.806", "H -1.686 2.101 -2.737", "H 1.122 -0.549 -2.857", "H 0.433 -0.621 -4.260", "H 0.968 3.377 0.237", "H 1.074 1.810 0.129", "H -0.633 -3.050 -0.289", "H 0.173 -2.003 -1.144"]}, "run_times": ["search by a learned potential (OrbMol-v2) plus a model of solvation (31 atoms): 830 s on 32 vCPUs (AMD EPYC).", "convergence of saddles, with the descents to their ends, by B3LYP-D4 in C-PCM water, in PySCF, 4 runs (31 atoms): 934 to 1,172 s each on 16 vCPUs (AMD EPYC).", "relaxation of the lowest candidates by B3LYP-D4 in C-PCM water, in PySCF, 3 runs (31 atoms): 577 to 620 s each on 16 vCPUs (AMD EPYC, Intel Xeon).", "vibrations by B3LYP-D4 in C-PCM water, in PySCF, 5 runs (31 atoms): 691 to 1,009 s each on 32 vCPUs (AMD EPYC, Intel Xeon).", "def2-TZVPD single points in PySCF, in four functionals in SMD water, and in ωB97M-V also in C-PCM and a vacuum, 7 runs (31 atoms): 621 to 1,074 s each on 8 vCPUs (AMD EPYC, Intel Xeon).", "search by a learned potential (OrbMol-v2) plus a model of solvation, 3 runs (14 to 17 atoms): 96 to 483 s each on 16 vCPUs (AMD EPYC, Intel Xeon).", "relaxation of the lowest candidates by B3LYP-D4 in C-PCM water, in PySCF, 2 runs (14 to 16 atoms): 115 to 287 s each on 8 vCPUs (AMD EPYC, Intel Xeon).", "vibrations by B3LYP-D4 in C-PCM water, in PySCF, 3 runs (14 to 17 atoms): 156 to 163 s each on 16 vCPUs (AMD EPYC).", "relaxation of the lowest candidates by B3LYP-D4 in C-PCM water, in PySCF, 2 runs (2 to 17 atoms): 12 to 150 s each on 4 vCPUs (AMD EPYC).", "search by a learned potential (OrbMol-v2) plus a model of solvation (2 atoms): 11 s on 4 vCPUs (AMD EPYC).", "vibrations by B3LYP-D4 in C-PCM water, in PySCF (2 atoms): 7 s on 4 vCPUs (AMD EPYC).", "def2-TZVPD single points in PySCF, in four functionals in SMD water, and in ωB97M-V also in C-PCM and a vacuum, 4 runs (2 to 17 atoms): 11 to 259 s each on 4 vCPUs (AMD EPYC)."]}